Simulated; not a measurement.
{"formula": "GdTbZn2As2O2", "space_group": "P4mm", "property": "band gap", "method": {"name": "HSE06, without phonons or spin–orbit coupling", "program": "our DFT code", "known_error": "In our tests on six semiconductors with 4f electrons in the core, HSE06's gap was narrower than the measured one, mostly an edge of absorption, by 0.35 eV on average and by up to 0.6."}, "notes": ["Whether the gap is direct is judged in the zone of the magnetic cell, which is twice as large as the crystal's primitive cell and folds its bands.", "Real 4f levels can lie within the gap, and absorb light below it.", "HSE06 with spin–orbit coupling isn't set up here for magnets.", "The remaining notes are on the crystal's structure and ground state.", "Tb is calculated as trivalent, with its 4f electrons held in the core, so their moment and levels are left out. Its PAW file is pslibrary's, regenerated with an added f projector that was set by agreement with VASP.", "r²SCAN can choose the wrong magnetic order, or give one to a crystal that really has none."], "structure": {"cell": {"a": 3.955, "c": 8.902}, "sites": [["Gd", "1a", 0, 0, 0], ["Tb", "1b", 0.5, 0.5, 0.2497], ["Zn", "2c", 0.5, 0, 0.6255], ["As", "1a", 0, 0, 0.4466], ["As", "1b", 0.5, 0.5, 0.8045], ["O", "2c", 0.5, 0, 0.1274]], "relaxed_in": "r²SCAN", "starting_structure": "a calculated one from the Open Quantum Materials Database"}, "values": {"band_gap_eV": 1.76, "gap_type": "direct", "least_direct_gap_eV": 1.76, "band_gap_with_spin_orbit_eV": null}, "ground_state": {"method": "r²SCAN", "program": "our DFT code", "energy_above_hull_meV_per_atom": 0, "band_gap_eV": 1.47, "magnetic_order_without_the_4f_moments_of_Tb": "antiferromagnetic"}, "notes_on_the_results": {"notes": ["The remaining notes are on the crystal's structure and ground state.", "Tb's filled 4f level can really lie above the anions' bands, and narrow the gap greatly. Tb₂O₃'s measured optical gap is 3.8 eV (quoted by Gillen et al., arXiv:1208.0503), while in our test HSE06 gave 5.1 with Tb's 4f shell frozen."]}, "run_times": {"this_property": ["Our DFT code, HSE06 single point with band energies (16 atoms, 32 k-points, bands at 1 k-point, spin-polarised): 3.8 min on 16 vCPUs (Intel Xeon).", "Our DFT code, PBEsol+U single point (16 atoms, 8 k-points, spin-polarised): 15 s on 4 vCPUs (Intel Xeon).", "Our DFT code, HSE06 single point (16 atoms, 32 k-points, spin-polarised): 2.2 min on 16 vCPUs (Intel Xeon).", "Together these used 97 vCPU-minutes."]}}